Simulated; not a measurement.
{"formula": "CoRh2Te6", "space_group": "C2/m", "property": "relaxed structure and formation energy", "method": {"name": "r²SCAN+rVV10", "program": "dft", "known_error": "On layered crystals in our tests, it missed measured formation enthalpies by 0.08 eV per atom and volumes by 1.9% on average. Its competing phases and elements may have used any of our builds. Put on one zero, their energies agreed within 0.13 meV per atom in nine of ten, but about one magnetic run in fifty ended in another state."}, "notes": ["A learned potential took the relaxation's first steps, and DFT finished it. No distortion of lower symmetry was looked for, except any that an order of spins or orbitals brings, so the crystal may be unstable against one.", "The values with spin–orbit coupling rest on a further run, with no atom moved. All the others leave it out.", "The hull is built from a list of measured and predicted phases of these elements, in the same method. Most of those were relaxed by a learned potential and then loosely by DFT, which in a few left the potential's cell as it was.", "In our tests the cohesive energies of 22 transition metals missed by 0.4 eV per atom on average, and a compound carries its elements' errors in proportion.", "The states at the Fermi level are averaged over about 0.1 eV.", "A label such as Te1 counts that element's sites, in the structure's order.", "The formation energy is relative to ferromagnetic fcc Co (lower in r²SCAN+rVV10 than its usual form), fcc Rh and trigonal Te.", "Our list of phases has no other structure of this formula, so none was compared."], "caution": "Some of these results are doubtful; see the notes after them.", "structure": {"cell": {"a": 12.842, "b": 3.852, "c": 8.637, "beta": 97.1}, "sites": [["Co", "2a", 0, 0, 0], ["Rh", "4i", 0.3362, 0, 0.6693], ["Te", "4i", 0.0227, 0, 0.2965], ["Te", "4i", 0.3058, 0, 0.3601], ["Te", "4i", 0.368, 0, -0.0232]], "relaxed_in": "r²SCAN+rVV10", "before_relaxation": {"source": "a calculated one from the Alexandria database", "space_group": "C2/m", "cell": {"a": 12.048, "b": 3.968, "c": 11.125, "beta": 113.09}, "sites": [["Co", "2a", 0, 0, 0], ["Rh", "4i", 0.3352, 0, 0.6712], ["Te", "4i", 0.1229, 0, 0.4663], ["Te", "4i", 0.2054, 0, 0.1915], ["Te", "4i", 0.4556, 0, 0.1223]]}}, "values": {"formation_energy_eV_per_atom": -0.347, "energy_above_hull_meV_per_atom": 36, "cohesive_energy_eV_per_atom": 3.86, "band_gap_eV": 0.0, "states_at_fermi_level_per_eV_per_atom": 0.52, "unenhanced_sommerfeld_coefficient_mJ_per_K2_per_mol_of_atoms": 1.22, "density_g_per_cm3": 8.07, "volume_Å3_per_atom": 23.56, "magnetic_order": "none", "formation_energy_with_spin_orbit_eV_per_atom": -0.347, "band_gap_with_spin_orbit_eV": 0.0, "states_at_fermi_level_with_spin_orbit_per_eV_per_atom": 0.5, "dimensions_of_bonding": 2, "is_polar": false, "nearest_neighbours_Å": {"Co–Te": 2.54, "Rh–Te": 2.64}, "neighbours": {"Co": "6 Te (2 at 2.54 and 4 at 2.56 Å) [CoTe₆ octahedron, angles 82 to 98°]", "Rh": "6 Te (5 at 2.64 and 1 at 2.65 Å) [RhTe₆ octahedron, angles 82 to 97°]", "Te1": "1 Co at 2.54 Å and 2 Rh at 2.64 Å", "Te2": "3 Rh (2 at 2.64 and 1 at 2.65 Å)", "Te3": "2 Co at 2.56 Å and 1 Rh at 2.64 Å"}, "shortest_distances_of_other_pairs_Å": {"Co–Rh": 3.85, "Co–Co": 3.85, "Rh–Rh": 3.85}, "lowest_mixture_of_other_formulas": [{"formula": "RhTe2", "space_group": "C2/m", "share_of_atoms": 0.667, "formation_energy_eV_per_atom": -0.479, "structure_is_by_analogy": true}, {"formula": "CoTe2", "space_group": "Pnnm", "share_of_atoms": 0.333, "formation_energy_eV_per_atom": -0.192, "structure_is_from": "the Materials Project"}], "energy_above_that_mixture_meV_per_atom": 36}, "notes_on_the_results": {"notes": ["The crystal's relaxation moved far from the starting structure.", "Through its 6 Te, Co shares edges with 2 Co and 4 Rh. Through its 6 Te, Rh shares edges with 2 Co and 4 Rh.", "The strongest bonds, judged by their lengths, form layers, and the shortest contact between those is Te–Te at 3.49 Å.", "The RhTe₂ in the mixture lies 24 meV per atom below a measured form, which is in space group Pa-3 (COD 4124648).", "No lower state came from starting with parallel or opposed spins."]}, "run_times": {"relaxation_and_ground_state": ["The learned potential PET-OMat, first guess at the structure, which DFT may not use (9 atoms): 11 s on 4 vCPUs (AMD EPYC).", "r²SCAN+rVV10 single point, 4 runs (9 atoms): from 14 s (144 k-points, light settings) to 19 s (48 k-points, spin-polarised) on 4 vCPUs (AMD EPYC), summing to 62 s.", "r²SCAN+rVV10 single point, 13 runs (spin-polarised, light settings): from 7 s (9 atoms, 144 k-points) to 54 s (18 atoms, 96 k-points) on 16 vCPUs (AMD EPYC), summing to 5.3 min.", "r²SCAN+rVV10 relaxation, 3 runs (9 atoms): from 15 s (200 k-points, 6 steps) to 44 s (180 k-points, 16 steps) on 16 vCPUs (AMD EPYC), summing to 77 s.", "r²SCAN+rVV10 single point with band energies (9 atoms, 225 k-points, bands at 264 k-points): 22 s on 16 vCPUs (AMD EPYC).", "r²SCAN+rVV10 single point with density of states (9 atoms, 96 k-points, 768-point k-mesh for the density of states): 16 s on 16 vCPUs (AMD EPYC).", "r²SCAN+rVV10+SOC single point with density of states (9 atoms, 96 k-points, 768-point k-mesh for the density of states): 40 s on 16 vCPUs (AMD EPYC).", "Together these used 2.2 vCPU-hours."]}}